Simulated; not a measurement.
{"formula": "IrPtSb4", "space_group": "P2_1/c", "property": "plasma frequency and Fermi velocity", "method": {"name": "r²SCAN", "program": "The DFT code and BoltzTraP2 26.3.1", "known_error": "In our tests on 28 metals, its plasma frequencies missed the measured ones by 13% in the median and were mostly too high, most of all in the magnets Fe and FeSn, at 1.7 and 2.6 times the measured."}, "notes": ["BoltzTraP2 interpolated the bands from 4222 irreducible k-points. The sums over the Fermi surface are at 300 K, without spin–orbit coupling. The plasma frequency is Drude's, unscreened. All electrons are taken to have one mean free path λ, which isn't calculated. Correlations that make electrons heavier are left out."], "structure": {"cell": {"a": 6.469, "b": 6.48, "c": 6.479, "beta": 90.68}, "sites": [["Ir", "2a", 0, 0, 0], ["Pt", "2d", 0.5, 0, 0.5], ["Sb", "4e", 0.1199, 0.1284, 0.6305], ["Sb", "4e", 0.3702, 0.6246, 0.6214]], "relaxed_in": "r²SCAN", "starting_structure": "a calculated one from the Alexandria database"}, "values": {"plasma_frequency_eV": 3.27, "rms_fermi_velocity_1e5_m_per_s": 3.98, "resistivity_times_mean_free_path_1e-16_ohm_m2": 20.3, "lowest_plasma_frequency_eV": 3.07, "highest_plasma_frequency_eV": 3.47, "resistivity_times_mean_free_path_along_best_axis_1e-16_ohm_m2": 18.8, "resistivity_times_mean_free_path_along_worst_axis_1e-16_ohm_m2": 22.5}, "ground_state": {"method": "r²SCAN", "program": "dft", "energy_above_hull_meV_per_atom": 59, "magnetic_order": "none"}, "notes_on_the_results": {"notes": ["The plasma frequency is 3.47 eV along b, 3.26 at 15° from the normal to the ab plane and 3.07 at 15° from a, with a root mean square of 3.27. On their own k-mesh, these sums have 0.59 states per eV and atom at the Fermi level.", "The resistivity times λ is 18.8 × 10⁻¹⁶ Ω m² along b, 20.0 at 8° from the normal to the ab plane and 22.5 at 8° from a, with a harmonic mean of 20.3."]}, "run_times": {"this_property": ["r²SCAN single point with band energies, 13 runs (12 atoms, 180 k-points): from 8 s (bands at 78 k-points) to 1.7 min (bands at 1,055 k-points) on 16 vCPUs, summing to 8.4 min.", "BoltzTraP2, band interpolation and Boltzmann transport, 4 runs (12 atoms, 4 bands): from 3 s (78 irreducible k-points) to 8 s (1,516 irreducible k-points) on 4 vCPUs (AMD EPYC), summing to 18 s.", "BoltzTraP2, band interpolation and Boltzmann transport (12 atoms, 4 bands, 4,222 irreducible k-points): 39 s on 32 vCPUs (Intel Xeon).", "Together these used 2.6 vCPU-hours."]}}